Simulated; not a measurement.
{"formula": "C20H24N2O6", "space_group": "P-1", "property": "band gap", "method": {"name": "HSE06, without phonons or spin–orbit coupling, but for the values that name the coupling", "program": "dft", "known_error": ""}, "notes": ["HSE06's band edges were sought on its k-mesh, at points where the ground state's bands lie at or near their edges, and where its own levels pointed to a narrower gap. So a place that symmetry doesn't fix is usually taken from those bands, and is only rough.", "Coordinates of k are in the reciprocal axes of the conventional cell."], "values": {"band_gap_eV": 2.86, "gap_type": "indirect", "valence_top_at": "zone-boundary point k = (0, 0.5, 0.5)", "conduction_bottom_at": "zone-boundary point k = (0.5, 0, 0)", "least_direct_gap_eV": 2.95, "least_direct_gap_at": "near k = (−0.17, 0.33, 0.25)", "band_gap_with_spin_orbit_eV": 2.86}, "structure": {"cell": {"a": 7.204, "b": 7.221, "c": 9.432, "alpha": 71.81, "beta": 78.88, "gamma": 80.14}, "sites": [["C", "2i", 0.0345, 0.2304, 0.1017], ["C", "2i", 0.0193, 0.7354, 0.6049], ["C", "2i", 0.0984, 0.2146, 0.6232], ["C", "2i", 0.1549, 0.178, 0.3368], ["C", "2i", 0.1389, 0.6865, 0.8387], ["C", "2i", 0.1798, 0.1612, 0.1912], ["C", "2i", 0.1726, 0.6665, 0.69], ["C", "2i", 0.2706, 0.6548, 0.0596], ["C", "2i", 0.3585, 0.5839, 0.6356], ["C", "2i", 0.4843, 0.9759, 0.22], ["H", "2i", 0.0611, 0.2169, -0.0115], ["H", "2i", 0.0413, 0.244, 0.7305], ["H", "2i", 0.1387, 0.0569, 0.6422], ["H", "2i", 0.1658, 0.5683, 0.1416], ["H", "2i", 0.2199, 0.2963, 0.569], ["H", "2i", 0.2325, 0.8108, 0.0507], ["H", "2i", 0.268, 0.1232, 0.4045], ["H", "2i", 0.4108, 0.6067, 0.0938], ["H", "2i", 0.4245, 0.8598, 0.3149], ["H", "2i", 0.4042, 0.0877, 0.8527], ["H", "2i", 0.4672, 0.554, 0.7086], ["H", "2i", 0.4577, 0.9224, 0.7399], ["O", "2i", 0.0529, 0.7169, 0.465], ["O", "2i", 0.2882, 0.6214, 0.9161], ["O", "2i", 0.3429, 0.0785, 0.1262], ["N", "2i", 0.4057, 0.5402, 0.509]], "relaxed_in": "r²SCAN+rVV10", "starting_structure": "a measured one from the Crystallography Open Database"}, "ground_state": {"method": "r²SCAN+rVV10", "program": "dft", "energy_above_hull_meV_per_atom": 270, "band_gap_eV": 2.2, "magnetic_order": "none"}, "notes_on_the_results": {"notes": ["Spin–orbit coupling doesn't change the gap in r²SCAN on this structure, and so is taken not to change HSE06's.", "The remaining notes are on the crystal's structure and ground state.", "Its volume ends 5% smaller than in the measured structure from which it began. The calculation leaves out thermal and zero-point expansion."]}, "run_times": {"this_property": ["HSE06 single point with band energies (52 atoms, 24 k-points, bands at 5 k-points): 19 s on 32 vCPUs (AMD EPYC).", "r²SCAN single point, 2 runs (52 atoms): 8 s (24 k-points) and 12 s (96 k-points) on 16 vCPUs (AMD EPYC).", "r²SCAN single point with band energies, 3 runs (52 atoms, 24 k-points): from 8 s (bands at 15 k-points) to 19 s (bands at 104 k-points) on 16 vCPUs, summing to 40 s.", "r²SCAN+SOC single point with band energies (52 atoms, 24 k-points, with a search for the band edges over many further k-points): 23 s on 16 vCPUs (AMD EPYC).", "Together these used 32 vCPU-minutes.", "Of these, the runs added for a study of the band edges with spin–orbit coupling (methods run: r²SCAN, r²SCAN+SOC) used 22 vCPU-minutes.", "A calculation may also rest on runs that weren't added for it."]}}